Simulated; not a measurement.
{"subject": "Segregation of Si to the coincidence interface of Ir(111) with Al-terminated α-Al2O3(0001)", "series": ["Guests at the coincidence interface of Ir(111) with Al-terminated α-Al2O3(0001), in which the guest changes", "Si at the interfaces of Ir (fcc), in which the other material or the faces that meet changes"], "method": "Plane-wave PAW r²SCAN, at a cutoff of 570 eV, with no spin–orbit coupling, zero-point energy or entropy. The periodic cell has 152 sites and one guest for every 0.77 nm² of the interface, 9.4 Å from its images. Its size is fixed, and its second interface, whose atoms are held, is 13.1 Å away across the Ir. The learned potential PET-MAD proposed forms at the interface from 47 starts. r²SCAN relaxed 6 of those forms, mostly the likeliest to be lowest. The perfect crystal, in a cell of 108 sites, was searched likewise. The starts had the guest both on sites and in holes, and an atom that it replaces goes to the perfect crystal. A guest beside a vacancy wasn't tried, and a large one may lie lower there. Nor was it tried on the sites of the Al2O3 or inside that, where it may lie lower. Relaxations ran to 0.015 eV/Å, looser than the program's default, on 6 k-points with a Gaussian smearing of 0.25 eV. Each energy is a single point on 36 k-points, at a smearing of 0.15 eV, with a search for lower electronic states, extrapolated to no smearing. In those the program solves a few k-points and interpolates to the rest, which isn't its default, and the search's trials take a coarser mesh. The other cells' meshes are about as dense. The other methods are such single points on r²SCAN's lowest structures, scaled to their own volume of Ir: PBEsol (510 eV, lengths × 0.9959) and RPBE (510 eV, lengths × 1.011). Neighbours are an element's atoms up to 1.25 times as far as its nearest. A segregation energy is a form's energy less that of the guest's lowest form in the perfect crystal, so a negative one means that the interface binds it. Whether the guest would dissolve or precipitate isn't tested.", "known_errors": "In our tests on 6 cases at interfaces, twice the area moved the lowest segregation energy by 0.04 eV on average (8% of the mean size, and at most 0.11 eV), and the change in the work of separation by 0.07 eV on average (8% of the mean size, and at most 0.18 eV). Harder searches on other potentials found a form over 0.05 eV lower, in the bulk or at the interface, in none of 20 random cases, and on the faces in 4 of 20. None of those tests had a compound wire or SiO2. ", "lab_check": "Too few measurements could be compared to pass or fail our segregation energies at interfaces. Against the only one, a loosely measured enthalpy at Al's interface with Al₂O₃, r²SCAN bound the guest too weakly, by 57% of the measured size.", "clean_interface": {"method": "r²SCAN", "surface_cells_of_wire_and_partner": [3, 1], "angle_between_their_shortest_lattice_vectors_deg": 30.0, "wire_strain_percent": 0, "partner_principal_strains_percent": [-1.1, -1.1], "wire_thickness_A": 13.1, "partner_thickness_A": 9.6, "wire_atoms_in_a_full_layer": 12, "wire_atoms_added_at_the_interface": 0, "wires_outer_layers": [{"atoms": 12, "spacing_from_the_partners_first_layer_A": 2.04}], "pairs_across_the_interface": {"Ir-Al": {"shortest_A": 2.61, "within_3.14_A": {"pairs_per_nm2": 15.6, "mean_A": 2.61}}, "Ir-O": {"shortest_A": 2.55}}, "work_of_separation_J_m2": 1.23, "work_of_parting_one_layer_within_the_wire_J_m2": 4.98, "found_by": "learned potentials' searches over translations and the number of the wire's atoms, with the lowest forms relaxed in r²SCAN. The orientation and termination were chosen, and the interface was kept sharp.", "works_between_the_materials": "They're of this form in a slab with the oxide's far face bare, since a second interface raises them."}, "in_the_perfect_crystal": [{"form": "in place of Ir", "r²SCAN": {"site_without_the_guest": {"neighbours": "12 Ir at a mean 2.72 Å", "Voronoi_volume_A3": 14.2}, "guest_to_neighbours_A": {"Ir": [2.7, 2.7, 2.7, 2.7, 2.7, 2.7, 2.7, 2.7, 2.7, 2.7, 2.7, 2.7]}, "guest_Voronoi_volume_A3": 13.9, "largest_move_of_the_host_A": 0.02, "guest_Bader_charge_e": 1.0}}], "at_the_interface": [{"form": "interstitial, 0.6 Å from the plane, towards the Al2O3", "such_places_per_nm2": 5.21, "r²SCAN": {"nearest_site_of_the_clean_cell_A": 1.74, "guest_to_neighbours_A": {"O": [1.76, 1.76, 1.76], "Ir": [2.4, 2.4, 2.41]}, "guest_Voronoi_volume_A3": 9.3, "largest_move_of_the_host_A": 0.49, "guest_Bader_charge_e": 2.55}}, {"form": "in place of Ir, 3.2 Å from the plane (the tightest site)", "such_places_per_nm2": 5.21, "r²SCAN": {"site_without_the_guest": {"neighbours": "12 Ir at a mean 2.71 Å", "Voronoi_volume_A3": 14.0}, "guest_to_neighbours_A": {"Ir": [2.61, 2.61, 2.61, 2.69, 2.69, 2.69, 2.69, 2.69, 2.7, 2.71, 2.71, 2.71]}, "guest_Voronoi_volume_A3": 13.5, "largest_move_of_the_host_A": 0.06, "guest_Bader_charge_e": 1.14, "segregation_energy_eV": -0.51}}, {"form": "in place of Ir, 1.0 Å from the plane (the roomiest site)", "such_places_per_nm2": 15.62, "r²SCAN": {"site_without_the_guest": {"neighbours": "1 O at a mean 2.55 Å, 1 Al at a mean 2.61 Å and 9 Ir at a mean 2.72 Å", "Voronoi_volume_A3": 14.5}, "guest_to_neighbours_A": {"Ir": [2.5, 2.5, 2.55, 2.61, 2.62, 2.63, 2.63, 2.86, 2.86], "O": [2.82], "Al": [2.83]}, "guest_Voronoi_volume_A3": 14.1, "largest_move_of_the_host_A": 0.07, "guest_Bader_charge_e": 0.93, "segregation_energy_eV": -0.5}}, {"form": "in place of Ir, 3.2 Å from the plane", "such_places_per_nm2": 5.21, "r²SCAN": {"site_without_the_guest": {"neighbours": "12 Ir at a mean 2.71 Å", "Voronoi_volume_A3": 14.0}, "guest_to_neighbours_A": {"Ir": [2.6, 2.6, 2.61, 2.69, 2.69, 2.69, 2.69, 2.7, 2.7, 2.71, 2.71, 2.71]}, "guest_Voronoi_volume_A3": 13.5, "largest_move_of_the_host_A": 0.06, "guest_Bader_charge_e": 1.14, "segregation_energy_eV": -0.43}}, {"form": "in place of Ir, 3.2 Å from the plane", "such_places_per_nm2": 5.21, "r²SCAN": {"site_without_the_guest": {"neighbours": "12 Ir at a mean 2.72 Å", "Voronoi_volume_A3": 14.2}, "guest_to_neighbours_A": {"Ir": [2.55, 2.55, 2.55, 2.69, 2.69, 2.69, 2.69, 2.69, 2.7, 2.88, 2.88, 2.88]}, "guest_Voronoi_volume_A3": 13.8, "largest_move_of_the_host_A": 0.04, "guest_Bader_charge_e": 1.18, "segregation_energy_eV": -0.34}}, {"form": "interstitial, 0.5 Å from the plane, towards the Al2O3", "such_places_per_nm2": 5.21, "r²SCAN": {"nearest_site_of_the_clean_cell_A": 1.86, "guest_to_neighbours_A": {"O": [1.81, 1.81, 1.81], "Al": [2.34, 2.8, 2.8, 2.8], "Ir": [2.36, 2.36, 2.36]}, "guest_Voronoi_volume_A3": 9.4, "largest_move_of_the_host_A": 0.43, "guest_Bader_charge_e": 2.57, "segregation_energy_eV": -0.13}}], "cohesion": {"method": "The cell is parted between its two materials by 13 Å of vacuum, with a dipole correction, and relaxed. The change in the work of separation is the guest's energy on the faces less that in its lowest form at the interface (Rice and Wang's measure), so a positive one strengthens it and a negative one embrittles it. This is ideal brittle parting, with no plasticity, and it matters only as far as the guest gathers there. r²SCAN relaxed 3 of the potential's forms on the faces. The two materials stay joined at the cell's second interface.", "lab_check": "This sort missed its lab check, of the sign of a guest's effect on adhesion. With the guest in the lowest form that counted on either face, r²SCAN (in some cases r²SCAN+rVV10) had the right sign in 12 of 13 cases where it lowers a measured adhesion, and in 6 of 11 where it raises one (3 of 11 before we found values on oxides' faces unsound, and stopped counting them). With the guest kept on the wire's face those were 9 of 13 and 9 of 11. Most of the measurements are loose, and a bare face can be far more reactive than a real one.", "with_the_guest_on_the_face_of_the_wire": {"form": "added, 1.7 Å beyond the outermost plane of the face of Ir", "r²SCAN": {"guest_to_neighbours_A": {"Ir": [2.34, 2.34, 2.34]}, "largest_move_of_the_host_A": 0.11, "guest_Bader_charge_e": 1.13, "change_in_work_function_eV": -0.23, "segregation_energy_eV": -0.98}, "at_this_coverage": {"r²SCAN": {"J_m2": 0.12, "percent_of_the_clean_work": 9.8}}}, "with_the_guest_on_the_face_of_the_other_material": "No value is given. In this cell a guest there can trade electrons with the wire, through the second interface, which it couldn't once they were parted. "}, "structure": {"about": "The lowest form at the interface, relaxed in r²SCAN, in Å, from the guest outwards. The interface is normal to z.", "cell": [[8.156, 4.709, 0.0], [-8.156, 4.709, 0.0], [0.0, 0.0, 22.631]], "atoms": "Si 0.00 0.00 0.00; O -1.19 -0.72 1.09; O 1.22 -0.67 1.08; O -0.02 1.39 1.09; Ir -1.38 -0.81 -1.79; Ir -0.01 1.60 -1.79; Ir 1.40 -0.79 -1.79; Al 0.00 0.00 2.56; Al -1.40 -2.40 0.34; Al -1.37 2.41 0.34; Al 2.78 -0.01 0.34; O -2.75 1.56 0.98; O 0.03 -3.17 0.98; Al -2.74 0.02 1.87; Al 1.36 -2.38 1.87; O 2.73 1.61 0.98; Al 1.38 2.36 1.87; O -1.48 0.74 3.19; O 0.11 -1.65 3.19; O 1.38 0.92 3.19; Ir -2.77 1.56 -1.77; Ir 0.03 -3.18 -1.77; Ir 2.74 1.61 -1.77; Ir 0.00 0.00 -3.98; O -4.01 -0.85 0.95; O 2.74 -3.05 0.95; O 1.28 3.90 0.95; O 4.12 -0.86 0.99; O -2.71 -1.45 3.09; O 2.61 -1.62 3.09; O 0.10 3.07 3.09; Ir -4.05 -0.79 -1.74; Ir 2.72 -3.11 -1.74; Ir 1.34 3.91 -1.74; Ir 4.11 -0.80 -1.77; Ir -1.35 -2.37 -3.94; Ir -1.37 2.36 -3.94; Ir 2.73 0.02 -3.94; Ir -2.71 0.01 -3.97; Ir 1.36 -2.36 -3.97; Ir 1.37 2.35 -3.97; Al -1.39 -2.39 3.96; Al -1.37 2.40 3.96; Al 2.76 -0.01 3.96; O -3.98 0.75 3.10; O 1.35 -3.82 3.10; O 2.64 3.08 3.10; Al -4.07 2.36 2.10; Al 0.00 -4.71 2.10; Al 4.08 2.35 2.10; Al -2.73 0.01 4.45; Al 1.36 -2.37 4.45; Al 1.37 2.37 4.45; O 4.19 0.75 3.11; Al -5.44 0.00 0.38; O -1.36 -0.89 5.28; O -0.10 1.62 5.28; O 1.45 -0.73 5.28; O 5.35 1.57 0.99; Al 5.44 0.00 1.85; Ir 5.41 1.55 -1.77; O -2.63 1.64 5.29; O -0.10 -3.10 5.29; O 2.74 1.46 5.29; Ir -4.08 -2.35 -3.96; Ir -4.08 2.35 -3.96; Al 0.00 0.00 6.25; Ir 0.00 -1.58 -6.13; Ir -1.36 0.79 -6.13; Ir 1.37 0.79 -6.13; O 5.42 -1.46 3.11; O -2.63 -3.08 5.27; O -1.35 3.82 5.27; O 3.98 -0.74 5.27; Ir -5.43 0.00 -3.89; Al -5.44 0.00 3.93; Ir 5.44 0.00 -3.96; O -4.18 -0.74 5.27; Ir -2.71 -1.57 -6.12; Ir 0.00 3.14 -6.12; Ir 2.72 -1.57 -6.12; O 6.84 -0.71 0.99; Al 5.44 0.00 4.42; Al -1.36 -2.35 6.51; Al -1.36 2.35 6.51; Al 2.72 0.00 6.51; Ir 6.80 -0.75 -1.77; Ir -4.09 0.79 -6.13; Ir 4.09 0.79 -6.13; O 6.71 0.71 3.11; O -1.27 0.80 7.39; O -0.05 -1.50 7.39; O 1.32 0.70 7.39; O -5.42 1.46 5.27; Al -4.08 -2.35 6.25; Al 4.08 -2.35 6.25; O -2.75 -1.65 7.39; O -0.05 3.21 7.39; O 2.81 -1.56 7.39; Ir -5.43 -1.56 -6.13; Ir 5.43 -1.57 -6.13; Al -2.72 0.00 7.91; Al 1.36 -2.35 7.91; Al 1.36 2.36 7.91; O -1.27 -3.91 7.39; O -2.75 3.06 7.39; O 4.03 0.86 7.39; Al -5.44 0.00 6.50; Ir -1.36 -0.78 -8.34; Ir 1.36 -0.78 -8.34; Ir 0.00 1.57 -8.34; O -4.13 0.86 7.39; O -6.70 -0.72 5.27; Ir -2.71 1.57 -8.34; Ir 0.00 -3.14 -8.34; Ir 2.72 1.57 -8.34; Ir -8.15 0.00 -3.96; Ir -6.79 0.77 -6.13; Ir 6.80 0.78 -6.13; O -5.35 -1.56 7.39; Ir -4.08 -0.78 -8.34; Ir -2.71 -3.14 -8.34; Ir -1.36 3.92 -8.34; Ir 4.08 -0.78 -8.34; Al 5.44 0.00 7.91; Ir -1.30 0.82 9.95; Ir -0.05 -1.54 9.95; Ir 1.36 0.72 9.95; Ir -5.44 1.57 -8.34; O -6.83 0.70 7.39; Al -8.16 0.00 6.25; Ir -2.72 -1.63 9.95; Ir -0.05 3.17 9.95; Ir 2.78 -1.54 9.95; Ir 0.00 0.00 -10.50; Ir -2.72 3.08 9.95; Ir -1.30 -3.89 9.95; Ir 4.02 0.82 9.95; Ir -6.79 -0.78 -8.34; Ir -4.13 0.82 9.95; Ir -1.36 -2.35 -10.50; Ir -1.36 2.36 -10.50; Ir 2.72 0.00 -10.50; Ir -2.72 0.00 -10.53; Ir 1.36 2.36 -10.53; Ir 1.36 -2.36 -10.53; Ir -5.38 -1.54 9.95; Ir -4.08 -2.35 -10.50; Ir 0.00 4.71 -10.50; Ir 4.08 -2.35 -10.50; Ir -5.44 0.00 -10.50; Ir 5.44 0.00 -10.53; Ir -6.80 0.72 9.95"}, "run_times": ["relaxations with the learned potential PET-MAD, which propose the guest's sites, 3 runs (108 to 152 atoms): 82 to 490 s each on 16 vCPUs (AMD EPYC).", "r²SCAN relaxation, 11 runs (108 to 153 atoms): 135 to 735 s each on 8 vCPUs (AMD EPYC, Intel Xeon).", "r²SCAN single point, with a search for lower electronic states, in the DFT code, 3 runs (108 to 152 atoms): 302 to 825 s each on 16 vCPUs (AMD EPYC, Intel Xeon).", "PBEsol stresses of the perfect crystal, for its lattice, in the DFT code (1 atoms): 5 s on 16 vCPUs (AMD EPYC).", "PBEsol single point, with a search for lower electronic states, in the DFT code, 3 runs (108 to 152 atoms): 22 to 34 s each on one H200.", "RPBE stresses of the perfect crystal, for its lattice, in the DFT code (1 atoms): 5 s on 16 vCPUs (AMD EPYC).", "RPBE single point, with a search for lower electronic states, in the DFT code, 2 runs (108 to 152 atoms): 33 to 35 s each on one H200.", "RPBE single point, with a search for lower electronic states, in the DFT code, 2 runs (108 to 153 atoms): 30 to 39 s each on one H100.", "r²SCAN single point, with a search for lower electronic states, in the DFT code, 8 runs (152 to 153 atoms): 46 to 81 s each on one H100.", "PBEsol single point, with a search for lower electronic states, in the DFT code, 2 runs (152 to 153 atoms): 519 to 595 s each on 16 vCPUs (AMD EPYC, Intel Xeon).", "RPBE single point, with a search for lower electronic states, in the DFT code, 2 runs (152 to 153 atoms): 386 to 529 s each on 16 vCPUs (AMD EPYC).", "r²SCAN relaxation, 6 runs (151 to 153 atoms): 396 to 1,414 s each on 16 vCPUs (AMD EPYC, Intel Xeon).", "r²SCAN single point, with a search for lower electronic states, in the DFT code (152 atoms): 72 s on one H200.", "PBEsol single point, with a search for lower electronic states, in the DFT code (153 atoms): 47 s on one H100."]}